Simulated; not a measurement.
{"formula": "CdSe", "space_group": "F-43m", "property": "electronic permittivity and Born charges", "method": {"name": "HSE06 perturbation theory, with the ions held, on the structure from r²SCAN+rVV10", "program": "dft", "known_error": "In our tests of HSE06 on 19 crystals without moments, the electronic permittivity was typically 2% from the measured one, and at worst 35% too low."}, "notes": ["The indices and the reflectance, at normal incidence, hold well below the gap and above the vibrations, and the polarisability is by Clausius and Mossotti's relation.", "The structure's stability wasn't tested in HSE06."], "caution": "Some of these results are doubtful; see the notes after them.", "values": {"electronic_permittivity": 6.08, "refractive_index": 2.47, "principal_refractive_indices": [2.466, 2.466, 2.466], "birefringence": 0.0, "reflectance_below_the_gap": 0.179, "electronic_polarisability_Å3_per_formula_unit": 8.52, "electronic_permittivity_tensor": [[6.08, 0, 0], [0, 6.08, 0], [0, 0, 6.08]], "born_charges_e": [{"site": "Cd", "mean": 2.23}, {"site": "Se", "mean": -2.23}]}, "measured": ["Measured on CdSe (P63mc): electronic permittivity 6.4.", "Measured on CdSe (wurtzite, P63mc): electronic permittivity 5.8.", "Measured on CdSe (wurtzite, P63mc): electronic permittivity 6.1 (directional average).", "Measured on CdSe (phase not stated): refractive index 2.55 (below the gap).", "Measured on CdSe (P63mc): refractive index 2.5 (300 K).", "Measured on CdSe (P63mc): refractive index 2.542 (at 1014 nm).", "Measured on CdSe (P63mc): size of the birefringence 0.0195 (single crystal, at 2600 nm)."], "structure": {"cell": {"a": 6.102}, "sites": [["Cd", "4a", 0, 0, 0], ["Se", "4c", 0.25, 0.25, 0.25]], "relaxed_in": "r²SCAN+rVV10", "starting_structure": "a calculated one from the Materials Project"}, "ground_state": {"method": "r²SCAN+rVV10", "program": "dft", "energy_above_hull_meV_per_atom": 0, "magnetic_order": "none"}, "notes_on_the_results": {"notes": ["Where the gap without exact exchange is narrow or closed, as it is here, HSE06's electronic permittivity can be far off.", "The remaining notes are on the crystal's structure and ground state.", "At its size, the gap in r²SCAN+rVV10 is typically 20 to 40% too narrow, by our tests, and can be under half the real one."]}, "run_times": {"this_property": ["HSE06 single point (2 atoms, 5×5×5 k-mesh): 8 s on 16 vCPUs (AMD EPYC).", "HSE06 DFPT permittivity and Born charges with their ground state (2 atoms, 5×5×5 k-mesh, 8×8×8 k-mesh for the field's response in a reduced basis, 3×3×3 k-mesh for the exact exchange in that response): 35 s on 16 vCPUs (AMD EPYC).", "Together these used 11 vCPU-minutes."]}}